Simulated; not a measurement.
{"formula": "WNi12Ga3", "space_group": "P4/mmm", "property": "orbital make-up of the electronic states", "method": {"name": "r²SCAN, with Löwdin's projections of the states", "program": "our DFT code", "known_error": "In our tests on 61 crystals, our DFT code and VASP agreed within 0.05 eV on a centre and 1 point on a share nine times in ten, but another choice of orbitals often changes a share by 10 to 60% of itself, and typically moves a centre by 0.1 eV, or by 0.3 for an early metal's d and 0.7 for a metal's p."}, "notes": ["Our DFT code projects the states on free atoms' orbitals, made orthogonal by Löwdin's method, and our own script averages over energy, so counts and shares are approximate.", "A shell's centre is the mean energy of the middle 80% of its filled states, over all its element's atoms, and its marks are the means around their 10% and 90% points. Its count includes its share of the bonds, so a formally empty shell has one too.", "Energies are from the Fermi level, and states are counted down to −12 eV, or −17 for W 5d, Ga 4s and Ga 4p. A shell may have gaps between its marks, so its centre is a mean and needn't be a level. Weight in a distant band can pull a mark far out, and the centre too.", "Densities of states are of both spins, and are converged to about 5%, except beside narrow peaks and in dips. Those at the Fermi level are averaged over about 0.1 eV, so beside a steep edge they take in its tail.", "The rest of the states lies in shells that aren't named, such as most elements' outer s, or in no orbital, as between the atoms. Most metals' empty p shells aren't projected on, so their neighbours' counts and shares take in part of that weight.", "These states are calculated without spin–orbit coupling, which would split W 5d."], "caution": "The crystal's structure or ground state is in some doubt; see the notes after the results.", "values": {"filled_shells": {"W 5d": {"electrons_per_atom": 5.0, "centre_eV": -4.17, "lower_mark_eV": -5.9, "upper_mark_eV": -1.6}, "Ni 3d": {"electrons_per_atom": 8.8, "centre_eV": -2.14, "lower_mark_eV": -4.1, "upper_mark_eV": -0.7}, "Ga 4s": {"electrons_per_atom": 1.3, "centre_eV": -7.53, "lower_mark_eV": -9.9, "upper_mark_eV": -2.5}, "Ga 4p": {"electrons_per_atom": 2.5, "centre_eV": -4.37, "lower_mark_eV": -7.5, "upper_mark_eV": -1.9}}, "states_at_the_fermi_level_per_eV_per_atom": 0.35, "mean_states_per_eV_per_atom_in_ranges_from_the_fermi_level": {"−1.5 to 0 eV": 1.65, "−0.3 to 0 eV": 0.47, "0 to 0.3 eV": 0.5, "0 to 1.5 eV": 0.59}, "shares_at_the_fermi_level_percent": {"Ni 3d": 82, "W 5d": 6, "Ga 4p": 6, "Ga 4s": 1, "the rest": 5}, "states_at_the_fermi_level_per_eV_per_atom_of_its_element": {"W 5d": 0.35, "Ni 3d": 0.38, "Ga 4s": 0.028, "Ga 4p": 0.11}}, "structure": {"cell": {"a": 3.561, "c": 14.13}, "sites": [["W", "1a", 0, 0, 0], ["Ni", "1c", 0.5, 0.5, 0], ["Ni", "1d", 0.5, 0.5, 0.5], ["Ni", "2h", 0.5, 0.5, 0.2503], ["Ni", "4i", 0, 0.5, 0.1247], ["Ni", "4i", 0, 0.5, 0.3765], ["Ga", "1b", 0, 0, 0.5], ["Ga", "2g", 0, 0, 0.2555]], "relaxed_in": "r²SCAN", "starting_structure": "a calculated one from the Alexandria database"}, "ground_state": {"method": "r²SCAN", "program": "our DFT code", "energy_above_hull_meV_per_atom": 0, "magnetic_order": "ferromagnetic", "kind_of_order_is_decided_in_this_method": false}, "notes_on_the_results": {"notes": ["Within 1.5 eV of the Fermi level the density of states, per eV and atom and averaged over about 0.1 eV, is highest (2.51) at −1.25 eV. Within 1.5 eV of the Fermi level it is lowest (0.32) at the upper end of that range.", "The remaining notes are on the crystal's structure and ground state.", "The magnetic order is undecided, since the lowest states are too close to rank with confidence. DFT often gives a metal weak moments that the real one lacks, so this one's may not be real."]}, "run_times": {"this_property": ["Our DFT code, r²SCAN single point with density of states (16 atoms, 300 k-points, 1,620-point k-mesh for the density of states, spin-polarised): 2.4 min on 16 vCPUs (Intel Xeon)."]}}